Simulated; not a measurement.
{"formula": "Ta3Al", "space_group": "Pm-3n", "property": "plasma frequency and Fermi velocity", "method": {"name": "r²SCAN", "program": "The DFT code and BoltzTraP2 26.3.1", "known_error": "In our tests on 28 metals, its plasma frequencies missed the measured ones by 13% in the median and were mostly too high, most of all in the magnets Fe and FeSn, at 1.7 and 2.6 times the measured."}, "notes": ["BoltzTraP2 interpolated the bands from 168 irreducible k-points. The sums over the Fermi surface are at 300 K, without spin–orbit coupling. The plasma frequency is Drude's, unscreened. All electrons are taken to have one mean free path λ, which isn't calculated. Correlations that make electrons heavier are left out."], "structure": {"cell": {"a": 5.181}, "sites": [["Ta", "6c", 0.25, 0, 0.5], ["Al", "2a", 0, 0, 0]], "relaxed_in": "r²SCAN", "starting_structure": "a calculated one from the Alexandria database"}, "values": {"plasma_frequency_eV": 4.58, "rms_fermi_velocity_1e5_m_per_s": 3.2, "resistivity_times_mean_free_path_1e-16_ohm_m2": 8.07}, "ground_state": {"method": "r²SCAN", "program": "dft", "energy_above_hull_meV_per_atom": 76, "magnetic_order": "none"}, "notes_on_the_results": {"notes": ["On their own k-mesh, these sums have 1.36 states per eV and atom at the Fermi level.", "The remaining notes are on the crystal's structure and ground state.", "Another structure of this formula, one from Alexandria in space group Cmcm, lies 38 meV per atom below the crystal."]}, "run_times": {"this_property": ["r²SCAN single point with band energies, 3 runs (8 atoms, 500 k-points): from 12 s (bands at 35 k-points) to 19 s (bands at 168 k-points) on 4 vCPUs (Intel Xeon), summing to 46 s.", "r²SCAN single point with band energies, 2 runs (8 atoms, 500 k-points, bands at 320 k-points): 7 to 12 s each on 16 vCPUs (Intel Xeon).", "BoltzTraP2, band interpolation and Boltzmann transport, 3 runs (8 atoms): from 2 s (8 bands, 35 irreducible k-points) to 4 s (10 bands, 168 irreducible k-points) on 4 vCPUs (AMD EPYC), summing to 9 s.", "Together these used 8.7 vCPU-minutes."]}}